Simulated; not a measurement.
{"formula": "Ca3CuRhO6", "space_group": "C2/c", "property": "electric field gradients and quadrupole couplings", "method": {"name": "r²SCAN", "program": "dft", "known_error": "In our tests on 74 crystals, none a known magnet or with a U, 83 quadrupole couplings lay typically 10% from the measured ones, but small ones can be far off, and in four salts with nearly degenerate d orbitals Fe's Mössbauer splittings were mostly 1.6 to 3 times too large."}, "notes": ["The gradients are for atoms at rest. Vzz is the tensor's principal value of largest size. A coupling is the size of eQVzz/h, for the isotope's tabulated quadrupole moment Q (Stone, IAEA, INDC(NDS)-0833, 2021). A site's number counts its element's sites in the structure's order.", "The gradients are those of the magnetic state, whose order, uneven filling of the orbitals or slight distortion can give a site a gradient or an asymmetry that the structure's symmetry forbids. Where it makes a site's atoms differ, the largest is given. An NQR line leaves out the hyperfine field of that order, which would split it.", "The remaining notes are on the crystal's structure and ground state.", "r²SCAN binds monovalent Cu in oxides too weakly against divalent Cu and the metal, by about 0.1 eV for each Cu atom in our test against measurement. So it makes Cu₂O unstable against CuO and Cu, though the real one is stable.", "r²SCAN can choose the wrong magnetic order, or give one to a crystal that really has none."], "caution": "The crystal's structure or ground state is in some doubt; see the notes after the results.", "values": {"sites": {"Ca1": {"Vzz_1e21_V_per_m2": -1.59, "asymmetry": 0.56, "isotope": "43Ca", "quadrupole_coupling_size_MHz": 1.56, "highest_NQR_line_MHz": 0.324}, "Ca2": {"Vzz_1e21_V_per_m2": 1.99, "asymmetry": 0.62, "isotope": "43Ca", "quadrupole_coupling_size_MHz": 1.96, "highest_NQR_line_MHz": 0.404}, "Cu": {"Vzz_1e21_V_per_m2": -6.42, "asymmetry": 0.22, "Vzz_axis": "along b", "isotope": "63Cu", "quadrupole_coupling_size_MHz": 34.1, "highest_NQR_line_MHz": 17.2}, "Rh": {"Vzz_1e21_V_per_m2": -13.3, "asymmetry": 0.4}, "O1": {"Vzz_1e21_V_per_m2": -6.01, "asymmetry": 0.72, "isotope": "17O", "quadrupole_coupling_size_MHz": 3.72, "highest_NQR_line_MHz": 1.03}, "O2": {"Vzz_1e21_V_per_m2": 7.33, "asymmetry": 0.46, "isotope": "17O", "quadrupole_coupling_size_MHz": 4.54, "highest_NQR_line_MHz": 1.31}, "O3": {"Vzz_1e21_V_per_m2": -7.37, "asymmetry": 0.53, "isotope": "17O", "quadrupole_coupling_size_MHz": 4.56, "highest_NQR_line_MHz": 1.3}}}, "structure": {"cell": {"a": 8.927, "b": 9.236, "c": 6.451, "beta": 90.76}, "sites": [["Ca", "4e", 0, 0.1015, 0.25], ["Ca", "8f", 0.1891, 0.4242, 0.3769], ["Cu", "4e", 0, 0.688, 0.25], ["Rh", "4c", 0.25, 0.25, 0], ["O", "8f", 0.0538, 0.3461, 0.0433], ["O", "8f", 0.142, 0.0686, 0.9337], ["O", "8f", 0.2153, 0.3171, 0.7051]], "relaxed_in": "r²SCAN", "starting_structure": "a measured one from the Crystallography Open Database"}, "ground_state": {"method": "r²SCAN", "program": "dft", "energy_above_hull_meV_per_atom": 20, "magnetic_order": "ferrimagnetic"}, "notes_on_the_results": {"notes": ["By Löwdin's projections, Cu's d orbitals hold 9.32 electrons, and dxy + dx²−y² − (dxz + dyz)/2 − dz² is −0.53, with z along the axis of Vzz. These counts move charge from anions to cations, so they compare only between sites with like neighbours, and to about 0.03 electron. A positive imbalance makes Vzz more positive, but uneven p orbitals, which aren't counted, often outweigh it.", "The remaining notes are on the crystal's structure and ground state.", "Without a U, the gap in r²SCAN of a compound with moments on an open d shell can be several times too narrow.", "The ground state leaves out spin–orbit coupling, which is strong on Rh, and can change or remove the moments, and with them the order and any gap."]}, "run_times": {"this_property": ["r²SCAN single point with electric field gradients (22 atoms, 144 k-points, spin-polarised): 28 s on 16 vCPUs (AMD EPYC).", "r²SCAN single point (22 atoms, 144 k-points, spin-polarised): 56 s on 16 vCPUs (AMD EPYC).", "Together these used 22 vCPU-minutes."]}}